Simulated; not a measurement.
{"formula": "KCd(CO3)F", "space_group": "P-6c2", "property": "band gap under pressure", "method": {"name": "r²SCAN, from cells of slightly less and more volume with the shape and atoms relaxed, at 0 K", "program": "dft", "known_error": "In our tests of r²SCAN on nine mostly stiff crystals without moments, the gap's dE/d ln V was on average 1.0 eV from the measured one and its dE/dP 7 meV per GPa, though a soft crystal's error per GPa can be many times that."}, "notes": ["The remaining notes are on the crystal's structure and ground state.", "The gap in r²SCAN is typically 20 to 30% too narrow, by our tests."], "caution": "Some of these results are doubtful; see the notes after them.", "structure": {"cell": {"a": 5.124, "c": 8.9}, "sites": [["K", "2a", 0, 0, 0], ["Cd", "2d", "1/3", "2/3", 0.25], ["C", "2f", "2/3", "1/3", 0.25], ["O", "6k", 0.3858, 0.1308, 0.25], ["F", "2c", "1/3", "2/3", 0]], "relaxed_in": "r²SCAN", "starting_structure": "a measured one from the Crystallography Open Database"}, "values": {"gap_slope_with_pressure_meV_per_GPa": 19.7, "gap_slope_with_log_volume_eV": -0.99, "least_direct_gap_slope_with_log_volume_eV": -0.79, "hydrostatic_bulk_modulus_GPa": 50.4}, "ground_state": {"method": "r²SCAN", "program": "dft", "energy_above_hull_meV_per_atom": 0, "band_gap_eV": 3.7, "magnetic_order": "none"}, "notes_on_the_results": {"notes": ["With 2% less and more volume (steps of 0.02 in ln V), and the shape and atoms relaxed, the pressure changes by +1.06 and −0.95 GPa, which is a bulk modulus of 50.4 GPa. Each 1% of volume changes a by 0.35% and c by 0.30%.", "The r²SCAN gap changes by +18 meV when squeezed and by −22 meV when stretched, so dE/d ln V is −0.99 eV and dE/dP is 19.7 meV per GPa.", "The least direct gap changes by +15 meV when squeezed and by −16 meV when stretched, so its dE/d ln V is −0.79 eV and its dE/dP is 15.7 meV per GPa.", "A slope of under 1 eV in the volume is within the method's error, so even its sign is unsure.", "The remaining notes are on the crystal's structure and ground state.", "Learned potentials relaxed some other structures of this formula and put them higher, and DFT didn't calculate them, so one may still be lower."]}, "run_times": {"this_property": ["r²SCAN relaxation in a fixed cell, 5 runs (14 atoms, 320 k-points): from 10 s (2 steps) to 20 s (4 steps) on 16 vCPUs (AMD EPYC), summing to 68 s.", "r²SCAN single point with band energies, 3 runs (14 atoms, 75 k-points, bands at 23 k-points): 14 to 16 s each on 4 vCPUs (AMD EPYC), summing to 45 s.", "Together these used 21 vCPU-minutes."]}}